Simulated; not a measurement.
{"formula": "LiSr2Fe2N3", "space_group": "C2/c", "property": "dielectric response", "method": {"name": "r²SCAN finite displacements for the vibrations and the Born charges, by forces and Berry phases, and HSE06 perturbation theory for the electronic permittivity, at 0 K, in its magnetic order", "program": "dft", "known_error": "In our tests of this method on magnetic insulators in which HSE06 gave a value, most of them with a U, the electronic permittivity was typically 5% from the measured one (12 crystals, whose mean errors reached 10%), and the static one typically 7% (15, many measured at room temperature, whose mean errors reached 21%)."}, "notes": ["Perturbation theory here doesn't take r²SCAN with spin, so the electronic permittivity is HSE06's, on the same structure.", "The indices and the reflectance, at normal incidence, hold well below the gap and above the vibrations, and the polarisability is by Clausius and Mossotti's relation. A single permittivity is a mean over directions, and the single index and the reflectance follow from the mean electronic permittivity. The principal indices are listed lowest first, and the birefringence is their spread.", "Tensors have x along a and y in the plane of a and b, and a Born tensor is that of the atom at its site's listed position, with a row for each direction of the field. An element's sites are numbered in the structure's order.", "The listed frequencies are harmonic, at Γ and transverse, with each degenerate set given once. Stability away from Γ wasn't calculated.", "The remaining notes are on the crystal's structure and ground state.", "r²SCAN can choose the wrong magnetic order, or give one to a crystal that really has none."], "caution": "Some of these results are doubtful; see the notes after them.", "values": {"static_permittivity": 14.2, "electronic_permittivity": 6.71, "ionic_permittivity": 7.44, "refractive_index": 2.59, "principal_refractive_indices": [2.402, 2.48, 2.866], "birefringence": 0.464, "reflectance_below_the_gap": 0.196, "electronic_polarisability_Å3_per_formula_unit": 19.1, "static_permittivity_tensor": [[15.6, 0, -1.7], [0, 13.8, 0], [-1.7, 0, 13.1]], "electronic_permittivity_tensor": [[7.23, 0, -1.2], [0, 6.15, 0], [-1.2, 0, 6.75]], "born_charges_e": [{"site": "Li", "mean": 1.11, "tensor": [[1.44, 0, 0.45], [0, 0.68, 0], [0.45, 0, 1.2]]}, {"site": "Sr", "mean": 2.59, "tensor": [[2.36, -0.4, 0.17], [-0.43, 3.05, 0], [0.09, -0.14, 2.37]]}, {"site": "Fe", "mean": 0.1, "tensor": [[0.01, -0.18, -1.34], [0.08, 0.9, 0.55], [-1.18, 0.57, -0.6]]}, {"site": "N1", "mean": -2.03, "tensor": [[-1.55, 0, 0.57], [0, -2.91, 0], [0.45, 0, -1.63]]}, {"site": "N2", "mean": -2.24, "tensor": [[-2.31, -0.36, 0.66], [-0.55, -2.84, -0.06], [0.64, -0.34, -1.55]]}], "infrared_active_frequencies_cm-1": [117, 122, 129, 140, 157, 182, 197, 199, 205, 243, 310, 313, 343, 376, 470, 493, 569, 571, 594, 607, 618], "permittivity_that_each_adds": [0.18, 0.03, 1.83, 1.56, 0.2, 0.62, 0.0, 0.71, 0.35, 0.22, 0.01, 0.01, 0.13, 0.02, 0.65, 0.01, 0.07, 0.16, 0.08, 0.51, 0.1], "other_optical_frequencies_cm-1": [109, 117, 126, 140, 144, 151, 166, 196, 208, 211, 216, 250, 291, 296, 309, 332, 335, 461, 479, 583, 599, 607, 635, 655], "highest_polar_longitudinal_frequency_cm-1": 691}, "structure": {"cell": {"a": 6.56, "b": 11.387, "c": 6.558, "beta": 93.45}, "sites": [["Li", "4e", 0, 0.1855, 0.25], ["Sr", "8f", 0.2452, 0.0664, 0.901], ["Fe", "8f", 0.1305, 0.2956, 0.6076], ["N", "4e", 0, 0.5878, 0.25], ["N", "8f", 0.1375, 0.1389, 0.5152]], "relaxed_in": "r²SCAN", "starting_structure": "a calculated one from the Materials Project"}, "ground_state": {"method": "r²SCAN", "program": "dft", "energy_above_hull_meV_per_atom": 0, "magnetic_order": "antiferromagnetic"}, "notes_on_the_results": {"notes": ["Of the 7.44 that the ions add to the mean permittivity, 1.83 comes from the vibration at 129 cm⁻¹ (kinetic energy 45% Sr, 44% Fe and 10% N), 1.56 from that at 140 cm⁻¹ (54% Sr and 38% Fe) and 0.71 from that at 199 cm⁻¹ (74% Fe and 20% Sr). The lowest vibration that adds 0.1 or more is at 117 cm⁻¹ (70% Sr and 21% Fe), and adds 0.18. The polar vibrations' mean frequency, weighted by what each adds and taken over inverse squares, is 166 cm⁻¹.", "The lowest optical vibration's kinetic energy is 98% Sr, and the highest one's 99% N.", "Where the gap without exact exchange is narrow or closed, as it is here, HSE06's electronic permittivity can be far off.", "Whether it has a gap depends on its magnetic state, since it is a metal in at least one other that was tried.", "The structure's symmetry forbids piezoelectricity.", "For comparison, the crystal was relaxed again and calculated wholly in PBEsol, with a U of 3.5 eV on Fe. Its volume there is 0.5% smaller. Its gap on the k-mesh is then 0.94 eV. That gives a mean electronic permittivity of 8.32 and a static one of 16.2, with the lowest vibration at 108 cm⁻¹. That relaxation, and any run in PBEsol with phonons or Berry phases, count in this record's times, but not in its values.", "The remaining notes are on the crystal's structure and ground state.", "Without a U, the gap in r²SCAN of a compound with moments on an open d shell can be several times too narrow."]}, "run_times": {"this_property": ["r²SCAN finite-difference Γ-point phonons with their ground state (16 atoms, 90 k-points, spin-polarised): 25 s on one H100 GPU.", "r²SCAN single point with Berry-phase polarisation, 25 runs (16 atoms, 6×6×6 k-mesh, spin-polarised): 54 s to 9.5 min each on 4 vCPUs, summing to 64 min.", "HSE06 single point (16 atoms, 32 k-points, spin-polarised): 57 s on 16 vCPUs (Intel Xeon).", "HSE06 DFPT permittivity and Born charges with their ground state (16 atoms, 32 k-points, further k-points of its own for the field's response, spin-polarised): 10 min on 32 vCPUs (AMD EPYC).", "PBEsol+U single point, 4 runs (16 atoms, spin-polarised): from 12 s (3×3×3 k-mesh, light settings) to 21 s (36 k-points) on 4 vCPUs (AMD EPYC), summing to 65 s.", "PBEsol+U single point, 2 runs (16 atoms, spin-polarised): 23 s (180 k-points) and 24 s (192 k-points) on 16 vCPUs (AMD EPYC).", "PBEsol+U search for the lowest filling of the orbitals, 2 runs (16 atoms, 12 k-points, spin-polarised, light settings): 11 s each on 4 vCPUs (AMD EPYC).", "PBEsol+U relaxation (16 atoms, 90 k-points, spin-polarised, 6 steps): 25 s on 16 vCPUs (AMD EPYC).", "PBEsol+U single point with band energies, 4 runs (16 atoms, 180 k-points, spin-polarised): from 21 s (bands at 17 k-points) to 48 s (bands at 151 k-points) on 16 vCPUs (AMD EPYC), summing to 1.9 min.", "PBEsol+U DFPT Γ-point phonons, permittivity and Born charges with their ground state (16 atoms, 96 k-points, further k-points of its own for the field's response, spin-polarised): 3.5 min on 16 vCPUs (AMD EPYC).", "Together these used 12 vCPU-hours and 25 s of an H100."]}}